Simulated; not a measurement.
{"formula": "NaHgScBr6", "space_group": "P-31c", "property": "relaxed structure and formation energy", "method": {"name": "r²SCAN+rVV10", "program": "dft"}, "notes": ["A learned potential took the relaxation's first steps, and DFT finished it. No distortion of lower symmetry was looked for, except any that an order of spins or orbitals brings, so the crystal may be unstable against one.", "The values with spin–orbit coupling rest on a further run, with no atom moved. All the others leave it out.", "The hull is built from a list of measured and predicted phases of these elements, in the same method. Most of those were relaxed by a learned potential and then loosely by DFT, which in a few left the potential's cell as it was.", "In our tests the cohesive energies of 22 transition metals missed by 0.4 eV per atom on average, and a compound carries its elements' errors in proportion.", "Our list of phases has no other structure of this formula, so none was compared.", "The gap of a halide in r²SCAN+rVV10 is typically 25 to 35% too narrow, by our tests."], "structure": {"cell": {"a": 6.927, "c": 12.795}, "sites": [["Na", "2b", 0, 0, 0], ["Hg", "2c", "1/3", "2/3", 0.25], ["Sc", "2d", "2/3", "1/3", 0.25], ["Br", "12i", 0.0175, 0.362, 0.6284]], "relaxed_in": "r²SCAN+rVV10", "before_relaxation": {"source": "a calculated one from the Alexandria database", "space_group": "P-31c", "cell": {"a": 7.067, "c": 13.306}, "sites": [["Na", "2b", 0, 0, 0], ["Hg", "2c", "1/3", "2/3", 0.25], ["Sc", "2d", "2/3", "1/3", 0.25], ["Br", "12i", 0.0199, 0.3679, 0.6318]]}}, "values": {"formation_energy_eV_per_atom": -1.416, "energy_above_hull_meV_per_atom": 34, "cohesive_energy_eV_per_atom": 3.08, "band_gap_eV": 2.59, "gap_is_direct": false, "least_direct_gap_eV": 2.61, "density_g_per_cm3": 4.67, "volume_Å3_per_atom": 29.54, "magnetic_order": "none", "formation_energy_with_spin_orbit_eV_per_atom": -1.41, "band_gap_with_spin_orbit_eV": 2.53, "least_direct_gap_with_spin_orbit_eV": 2.53, "dimensions_of_bonding": 3, "is_polar": false, "nearest_neighbours_Å": {"Sc–Br": 2.65, "Hg–Br": 2.81, "Na–Br": 2.95}, "neighbours": {"Na": "6 Br at 2.95 Å [NaBr₆ octahedron]", "Hg": "6 Br at 2.81 Å [HgBr₆ octahedron, angles 83 to 93°]", "Sc": "6 Br at 2.65 Å [ScBr₆ octahedron]", "Br": "1 Sc at 2.65 Å, 1 Hg at 2.81 Å and 1 Na at 2.95 Å"}, "shortest_distances_of_other_pairs_Å": {"Hg–Sc": 4.0}, "lowest_mixture_of_other_formulas": [{"formula": "ScBr3", "space_group": "R-3", "share_of_atoms": 0.444, "formation_energy_eV_per_atom": -1.954, "structure_is_by_analogy": true}, {"formula": "HgBr2", "space_group": "Cmc2_1", "share_of_atoms": 0.333, "formation_energy_eV_per_atom": -0.542, "structure_is_from": "the Materials Project"}, {"formula": "NaBr", "space_group": "Fm-3m", "share_of_atoms": 0.222, "formation_energy_eV_per_atom": -1.8, "structure_is_from": "the Materials Project"}], "energy_above_that_mixture_meV_per_atom": 34}, "notes_on_the_results": {"notes": ["Through its 6 Br, Na shares corners with 6 Hg and 6 Sc. Through its 6 Br, Hg shares edges with 3 Sc, and corners with 6 Na. Through its 6 Br, Sc shares edges with 3 Hg, and corners with 6 Na.", "The formation energy is relative to bcc Na, solid Hg, hcp Sc (ferromagnetic in r²SCAN+rVV10, unlike the real metal; the moments lower that metal by about 40 meV per Sc atom) and solid Br₂.", "No moments survive from a start with parallel spins.", "The band gap is indirect, from a point near k = (0.27, −0.14, 0.17) to Γ. At their nearest, the two edges' k-points lie 0.26 Å⁻¹ apart. The least direct gap lies at Γ. Here k is in the reciprocal axes of the conventional cell."], "on_the_method": {"known_error": "On compounds with a large volume per atom in our tests, it missed measured formation enthalpies by 0.06 eV per atom and volumes by 1.7% on average. Its competing phases and elements may have used any of our builds. Put on one zero, their energies agreed within 0.13 meV per atom in nine of ten, but about one magnetic run in fifty ended in another state."}}, "run_times": {"relaxation_and_ground_state": ["The learned potential PET-MAD, first guess at the structure, which DFT may not use (18 atoms): 17 s on 4 vCPUs (AMD EPYC).", "r²SCAN+rVV10 single point, 3 runs (18 atoms): from 24 s (18 k-points) to 47 s (32 k-points, spin-polarised) on 4 vCPUs (Intel Xeon), summing to 96 s.", "r²SCAN+rVV10 relaxation (18 atoms, 32 k-points, 6 steps): 15 s on 16 vCPUs (Intel Xeon).", "r²SCAN+rVV10 single point with band energies, 3 runs (18 atoms, 32 k-points): from 8 s (bands at 12 k-points) to 19 s (bands at 21 k-points) on 16 vCPUs (Intel Xeon), summing to 39 s.", "r²SCAN+rVV10+SOC single point with band energies (18 atoms, 18 k-points, bands at 10 k-points): 30 s on 16 vCPUs (Intel Xeon).", "Together these used 30 vCPU-minutes."]}}